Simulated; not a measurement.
{"subject": "α-Ga₂O₃ with Mo on 3.12% of the Ga sites (1.3×10²¹ cm⁻³)", "series": ["Dopants on 3.12% of the Ga sites of α-Ga₂O₃ (1.3×10²¹ cm⁻³)", "Mo on Ga in α-Ga₂O₃"], "host": {"name": "α-Ga₂O₃", "space_group": "R-3c", "conventional_vectors_ang": {"a": [4.986, 0.0, 0.0], "b": [-2.493, 4.318, 0.0], "c": [0.0, 0.0, 13.444]}, "about": "Its lattice was relaxed beforehand in our DFT code, with r²SCAN.", "conduction_edge_at": "Γ", "valence_edge_at": "0.45 of the way from Γ to X"}, "cell": {"about": "One neutral dopant in a periodic cell with the undoped lattice, so the dopants form an ordered array, all of them substitutional, with no pairs, clusters or compensating defects. It doesn't show whether so much can be dissolved, or how much of it would be active in a real sample. In particular, one neutral dopant can't form a negative DX centre by taking another's electron.", "formula": "Ga31O48Mo", "nearest_dopants_apart_ang": 10.0, "vectors_ang": [[4.986, 8.635, 0.0], [4.986, -8.635, 0.0], [-4.986, -2.878, -8.962]]}, "structure": {"method": "r²SCAN in VASP 6.6.1 (our patched build), on a k-mesh of 3×3×3, through Γ, with our own optimiser. PBEsol first relaxed 7 starts with no symmetry in a cell of 80 atoms: the dopant on its site, with its neighbours moved out or in, with a bond broken in either of two ways, and shaken. r²SCAN then relaxed the lowest few there, each with the symmetry that it nearly had, and the best once more with no symmetry and a bond stretched. That search was repeated in a cell of 40 atoms, where free electrons cost more, and its best form, if new, was tried too. A form with less symmetry is taken only if it's lower by about 0.03 eV. In r²SCAN, a dopant whose valence differs from the replaced atom's began with a moment, and unless one is given lost it, or was lower without it. A hybrid's own relaxation, which wasn't run, might trap a carrier that this leaves free.", "known_error": "The search can miss a lower form for a dopant with two or more spare electrons. ", "site": "Ga site, beside 6 O", "point_group": "3", "keeps_the_site's_symmetry": true, "dopant's_move_ang": 0.05, "bonds_ang": ["O 2.062", "O 2.062", "O 2.062", "O 2.110", "O 2.110", "O 2.110"], "moment_bohr_magnetons": 3.0, "the_replaced_atom's_bonds_ang": ["O 1.927", "O 1.927", "O 1.927", "O 2.071", "O 2.071", "O 2.071"], "atoms_near_the_dopant_ang": ["Mo 0.000 0.000 0.000", "O -1.842 0.138 -0.918", "O 1.041 1.526 -0.918", "O 0.801 -1.664 -0.918", "O -0.761 -1.374 1.409", "O -0.809 1.346 1.409", "O 1.570 0.027 1.409", "Ga 0.000 0.000 2.832", "Ga 2.529 1.468 0.532", "Ga -2.536 1.456 0.533", "Ga 0.007 -2.924 0.533", "O -1.511 -2.878 -0.875", "O -1.737 2.748 -0.875", "O 3.248 0.130 -0.875", "Ga -2.510 -1.457 -1.716", "Ga -0.007 2.902 -1.717", "Ga 2.517 -1.445 -1.716", "O 1.738 -0.131 -3.114", "O -0.755 1.571 -3.114", "O -0.983 -1.439 -3.114", "Ga -2.508 -1.450 2.200", "Ga -0.002 2.897 2.200", "Ga 2.510 -1.447 2.200", "Ga 2.488 1.454 -2.302", "Ga -2.503 1.428 -2.302", "Ga 0.015 -2.882 -2.302", "O -3.473 -0.005 1.367", "O 1.732 3.010 1.368", "O 1.741 -3.005 1.368", "Ga 0.000 0.000 -3.928", "O 0.985 -1.438 3.606", "O 0.753 1.572 3.606", "O -1.738 -0.134 3.606"]}, "lattice_strain": {"method": "r²SCAN in VASP 6.6.1 (our patched build): the doped cell's stress, less the undoped cell's and corrected for the plane waves' cutoff and the forces left on its atoms, over the host's stiffness. This is the strain that would free the cell, to first order, averaged over the dopant's orientations. It includes the free carriers' own effect. The bands below are at the undoped lattice, and the gap's further change is the undoped host's under this strain, in r²SCAN.", "known_error": "Against measured lattices, for 17 dopants in Si, Ge, diamond, GaAs, GaSb and two oxides, the median error in the strain over the dopants' density was 0.25 Å³, or 9%, with every sign right, which passed our check. In those oxides, Nb's in SrTiO₃ was 1% too large, and Sn's in In₂O₃ 37% too small. It has no layered host.", "mean_linear_strain_percent": 0.274, "by_axis_percent": {"across c": 0.289, "along c": 0.243}, "linear_strain_over_the_dopants'_density_ang3": 2.11, "gap's_further_change_eV": -0.092}, "bands": {"method": "Each method is a self-consistent run in VASP 6.6.1 (our patched build) on the structure above, with a Gaussian smearing of 0.08 eV and no spin–orbit coupling. Our own script unfolds its orbitals by projecting them on the host's Bloch states. A doped cell's band edge is where most of the weight of the host's edge state has gone, so the dopant's own states may lie in the gap beyond it. Where the dopant splits degenerate states, an edge or valley is the mean of those that fold onto one k-point of the cell. Changes are from the same cell with no dopant, and an edge's own shift is against the mean potential at the cores of the host's atoms beyond the dopant's neighbours. A share on an atom is that of the weight within all the atoms' spheres. Carriers count as free where over half of their orbital (or 35%, if that gives a whole number of them) lies on the host's few states nearest the edge, or nearly all on its nearest dozen, and the edge itself holds some. Two filled orbitals that share one such state evenly count as one. The plane waves reach 430 eV, with the PAW files Ga_d_GW, Mo_sv and O_GW. The array folds host states near the conduction edge onto each other, and the dopant's self-consistent potential mixes them. The scattering potential is the root-mean-square matrix element between those that first become nearly level, about 1.31 eV from the edge and 0.70 Å⁻¹ apart, times the cell's volume. Where a second band is nearly level at the same wavevector, the mean includes the element with it too, which may be zero by symmetry. In the Born approximation the rate of scattering between them goes as its square. It isn't a mobility, and says nothing of scattering between other states. It's left out where the dopant mixes them strongly with further levels. Levels are from the doped cell's valence edge, and their ranges are over the k-points that were run. The dopant's own are the states with over a quarter of their weight on it, within the energies that were looked at.", "known_error": "Which of a dopant's carriers are bound, and its own levels, weren't checked against measurements, and one dopant in a cell can't be a mixture of charge states. Mo on 6.25% of In₂O₃'s In sites has no free electrons here in HSE06, though measured Mo-doped films have 2 to 5×10²⁰ cm⁻³. In our tests on F in ZnO and Al in Si, a cutoff of 620 eV with finer grids moved the meta-GGAs' change of gap, Fermi level and mass by at most 1%. For Al in 54 atoms of Si, a finer k-mesh moved HSE06's by 3%, 1% and under 1%. The array's shape matters. For 147 dopants in two shapes of cell, scaled to one concentration, r²SCAN's change of gap differed by a median of 0.012 eV (28% of it), and for one in ten by over 0.04 eV, or more than its own size. ", "HSE06, a screened hybrid": {"k_mesh": "2×2×2, shifted off Γ", "spin": "It was started with a moment, and the array's moments are all parallel. An edge's level is the two spins' mean.", "outcome": "It gives no free carriers.", "moment_bohr_magnetons": {"cell": 3.0, "in_the_dopant's_sphere": 2.52, "in_its_neighbours'": 0.1}, "undoped_gap_eV": 4.616, "gap_change_eV": 0.136, "conduction_edge": {"shift_eV": 0.1, "weight_kept_percent": 97, "on_the_dopant_percent": 0.5, "minority_spin_over_majority_eV": 0.022}, "valence_edge": {"shift_eV": -0.036, "weight_kept_percent": 96, "on_the_dopant_percent": 0.1, "minority_spin_over_majority_eV": 0.014}, "gap_between_the_cell's_filled_and_empty_bands_at_the_k_points_run_eV": 1.894, "conduction_band_at_the_level_that_one_electron_for_each_dopant_would_reach": {"slope_over_the_undoped_band's": 0.98, "with_only_the_seven_nearest_put_down_to_the_array": 0.98, "with_the_array's_own_slowing": 0.97, "weight_kept_percent": 97, "on_the_dopant_percent": 0.9, "mostly_in_its_shell": "d", "on_the_replaced_atom_when_undoped_percent": 1.6}, "scattering_potential_for_electrons_eV_ang3": 44.0, "impurity_bands_in_the_gap": [{"spin": "majority", "mean_eV": 2.76, "range_eV": [2.7, 2.85], "filled_percent": 100, "on_the_dopant_percent": 78, "on_its_neighbours_percent": 14, "can_hold_electrons": 3}], "dopant's_own_levels": [{"shell": "d", "lies": "in the gap", "spin": "majority", "mean_eV": 2.76, "range_eV": [2.7, 2.84], "filled_percent": 100, "on_the_dopant_percent": 78}, {"shell": "d", "lies": "in the conduction band", "spin": "minority", "mean_eV": 6.93, "range_eV": [6.75, 7.19], "filled_percent": 0, "on_the_dopant_percent": 67}, {"shell": "d", "lies": "in the conduction band", "spin": "majority", "mean_eV": 8.12, "range_eV": [8.03, 8.2], "filled_percent": 0, "on_the_dopant_percent": 34}], "energies_looked_at_eV": [-1.2, 8.3], "notes": ["The cell's own gap is narrower than that between these edges, since other states lie between them."]}, "r²SCAN, a meta-GGA": {"k_mesh": "3×3×3, through Γ", "spin": "It was started with a moment, and the array's moments are all parallel. An edge's level is the two spins' mean.", "outcome": "It gives no free carriers.", "moment_bohr_magnetons": {"cell": 3.0, "in_the_dopant's_sphere": 2.48, "in_its_neighbours'": 0.13}, "undoped_gap_eV": 3.513, "gap_change_eV": 0.133, "conduction_edge": {"shift_eV": 0.101, "weight_kept_percent": 97, "on_the_dopant_percent": 0.5, "minority_spin_over_majority_eV": 0.024}, "valence_edge": {"shift_eV": -0.033, "weight_kept_percent": 96, "on_the_dopant_percent": 0.1, "minority_spin_over_majority_eV": 0.012}, "gap_between_the_cell's_filled_and_empty_bands_at_the_k_points_run_eV": 0.753, "conduction_band_at_the_level_that_one_electron_for_each_dopant_would_reach": {"slope_over_the_undoped_band's": 0.98, "with_only_the_seven_nearest_put_down_to_the_array": 0.97, "with_the_array's_own_slowing": 0.97, "weight_kept_percent": 96, "on_the_dopant_percent": 1.1, "mostly_in_its_shell": "d", "on_the_replaced_atom_when_undoped_percent": 1.6}, "scattering_potential_for_electrons_eV_ang3": 43.0, "impurity_bands_in_the_gap": [{"spin": "majority", "mean_eV": 2.8, "range_eV": [2.75, 2.88], "filled_percent": 100, "on_the_dopant_percent": 79, "on_its_neighbours_percent": 13, "can_hold_electrons": 3}], "dopant's_own_levels": [{"shell": "d", "lies": "in the gap", "spin": "majority", "mean_eV": 2.8, "range_eV": [2.75, 2.88], "filled_percent": 100, "on_the_dopant_percent": 79}, {"shell": "d", "lies": "in the conduction band", "spin": "minority", "mean_eV": 5.68, "range_eV": [5.54, 5.86], "filled_percent": 0, "on_the_dopant_percent": 72}, {"shell": "d", "lies": "in the conduction band", "spin": "majority", "mean_eV": 6.89, "range_eV": [6.69, 6.99], "filled_percent": 0, "on_the_dopant_percent": 35}], "energies_looked_at_eV": [-1.2, 7.1], "notes": ["The cell's own gap is narrower than that between these edges, since other states lie between them."]}, "TASK, a meta-GGA made for band gaps": {"k_mesh": "3×3×3, through Γ", "spin": "It was started with a moment, and the array's moments are all parallel. An edge's level is the two spins' mean.", "outcome": "It gives no free carriers.", "moment_bohr_magnetons": {"cell": 3.0, "in_the_dopant's_sphere": 2.61, "in_its_neighbours'": 0.0}, "undoped_gap_eV": 4.579, "gap_change_eV": 0.13, "conduction_edge": {"shift_eV": 0.097, "weight_kept_percent": 97, "on_the_dopant_percent": 0.5, "minority_spin_over_majority_eV": 0.038}, "valence_edge": {"shift_eV": -0.033, "weight_kept_percent": 96, "on_the_dopant_percent": 0.1, "minority_spin_over_majority_eV": 0.008}, "gap_between_the_cell's_filled_and_empty_bands_at_the_k_points_run_eV": 1.629, "conduction_band_at_the_level_that_one_electron_for_each_dopant_would_reach": {"slope_over_the_undoped_band's": 0.97, "with_only_the_seven_nearest_put_down_to_the_array": 0.97, "with_the_array's_own_slowing": 0.96, "weight_kept_percent": 96, "on_the_dopant_percent": 1.5, "mostly_in_its_shell": "d", "on_the_replaced_atom_when_undoped_percent": 1.7}, "scattering_potential_for_electrons_eV_ang3": 49.0, "impurity_bands_in_the_gap": [{"spin": "majority", "mean_eV": 2.99, "range_eV": [2.95, 3.06], "filled_percent": 100, "on_the_dopant_percent": 79, "on_its_neighbours_percent": 13, "can_hold_electrons": 3}], "dopant's_own_levels": [{"shell": "d", "lies": "in the gap", "spin": "majority", "mean_eV": 2.99, "range_eV": [2.95, 3.06], "filled_percent": 100, "on_the_dopant_percent": 79}, {"shell": "d", "lies": "in the conduction band", "spin": "minority", "mean_eV": 6.55, "range_eV": [6.46, 6.76], "filled_percent": 0, "on_the_dopant_percent": 74}, {"shell": "d", "lies": "in the conduction band", "spin": "majority", "mean_eV": 7.09, "range_eV": [6.95, 7.17], "filled_percent": 0, "on_the_dopant_percent": 55}], "energies_looked_at_eV": [-1.2, 8.2], "notes": ["The cell's own gap is narrower than that between these edges, since other states lie between them."]}, "LAK, a meta-GGA made for gaps and bonding": {"k_mesh": "3×3×3, through Γ", "spin": "It was started with a moment, and the array's moments are all parallel. An edge's level is the two spins' mean.", "outcome": "It gives no free carriers.", "moment_bohr_magnetons": {"cell": 3.0, "in_the_dopant's_sphere": 2.51, "in_its_neighbours'": 0.14}, "undoped_gap_eV": 3.834, "gap_change_eV": 0.136, "conduction_edge": {"shift_eV": 0.103, "weight_kept_percent": 97, "on_the_dopant_percent": 0.5, "minority_spin_over_majority_eV": 0.025}, "valence_edge": {"shift_eV": -0.032, "weight_kept_percent": 96, "on_the_dopant_percent": 0.1, "minority_spin_over_majority_eV": 0.011}, "gap_between_the_cell's_filled_and_empty_bands_at_the_k_points_run_eV": 1.159, "conduction_band_at_the_level_that_one_electron_for_each_dopant_would_reach": {"slope_over_the_undoped_band's": 0.98, "with_only_the_seven_nearest_put_down_to_the_array": 0.97, "with_the_array's_own_slowing": 0.97, "weight_kept_percent": 96, "on_the_dopant_percent": 1.1, "mostly_in_its_shell": "d", "on_the_replaced_atom_when_undoped_percent": 1.7}, "scattering_potential_for_electrons_eV_ang3": 45.0, "impurity_bands_in_the_gap": [{"spin": "majority", "mean_eV": 2.71, "range_eV": [2.66, 2.8], "filled_percent": 100, "on_the_dopant_percent": 79, "on_its_neighbours_percent": 13, "can_hold_electrons": 3}], "dopant's_own_levels": [{"shell": "d", "lies": "in the gap", "spin": "majority", "mean_eV": 2.71, "range_eV": [2.66, 2.8], "filled_percent": 100, "on_the_dopant_percent": 79}, {"shell": "d", "lies": "in the conduction band", "spin": "minority", "mean_eV": 5.94, "range_eV": [5.83, 6.1], "filled_percent": 0, "on_the_dopant_percent": 74}, {"shell": "d", "lies": "in the conduction band", "spin": "majority", "mean_eV": 7.07, "range_eV": [6.87, 7.25], "filled_percent": 0, "on_the_dopant_percent": 38}], "energies_looked_at_eV": [-1.2, 7.5], "notes": ["The cell's own gap is narrower than that between these edges, since other states lie between them."]}, "agreement": "The methods agree on the number of free carriers. At the undoped lattice the gap widens in HSE06, r²SCAN, TASK and LAK."}, "run_times": ["PBEsol relaxation of a doped cell in VASP, 7 runs (80 atoms): 388 to 1,801 s each on 16 vCPUs (AMD EPYC, Intel Xeon).", "r²SCAN relaxation of a doped cell in VASP, 6 runs (40 to 80 atoms): 782 to 7,517 s each on 32 vCPUs (AMD EPYC, Intel Xeon).", "PBEsol relaxation of a doped cell in VASP, 7 runs (40 atoms): 153 to 638 s each on 8 vCPUs (AMD EPYC, Intel Xeon).", "r²SCAN bands of the doped cell in VASP (80 atoms): 1,032 s on 32 vCPUs (Intel Xeon).", "r²SCAN bands of the undoped cell in VASP (80 atoms): 609 s on 32 vCPUs (AMD EPYC).", "TASK bands of the doped cell in VASP (80 atoms): 1,249 s on 32 vCPUs (Intel Xeon).", "TASK bands of the undoped cell in VASP (80 atoms): 518 s on 32 vCPUs (AMD EPYC).", "LAK bands of the doped cell in VASP (80 atoms): 993 s on 32 vCPUs (AMD EPYC).", "LAK bands of the undoped cell in VASP (80 atoms): 775 s on 32 vCPUs (Intel Xeon).", "HSE06 bands of the doped cell in VASP (80 atoms): 16,522 s on 32 vCPUs (Intel Xeon).", "HSE06 bands of the undoped cell in VASP (80 atoms): 6,828 s on 32 vCPUs (AMD EPYC).", "r²SCAN stress of the doped cell in VASP (80 atoms): 1,781 s on 32 vCPUs (AMD EPYC).", "r²SCAN stress of the undoped cell in VASP (80 atoms): 972 s on 16 vCPUs (AMD EPYC)."]}